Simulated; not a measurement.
{"formula": "RbFeMo2O8", "space_group": "P-3m1", "property": "the optical frequencies, with the atoms that move in each", "method": {"name": "lattice dynamics at Γ, starting from the crystal as relaxed in optB88-vdW", "program": "VASP 6.6.1", "run_in": "optB88-vdW", "as_run": ["VASP calculated the vibrations at Γ from displacements in optB88-vdW, for the relaxed crystal, in its magnetic order and averaged over that order's domains."], "in_general": "The harmonic frequencies at the zone centre of the primitive cell are calculated in the ground state's own method and magnetic order, for a metal or an insulator. They leave out the longitudinal shift, anharmonicity and the rest of the zone, so they can't show that a crystal is stable. Against 15 or more crystals' measurements, r²SCAN's and HSE06's highest frequency was typically 2 or 3% off, more if soft. Our DFT code gives the force constants, or VASP the forces on displaced atoms, from which our own scripts take them. The scripts impose the crystal's symmetry and the acoustic sum rule, and find the modes."}, "notes": ["VASP calculated the vibrations at Γ from displacements in optB88-vdW, for the relaxed crystal, in its magnetic order and averaged over that order's domains."], "caution": "Some of these results are doubtful; see the notes after them.", "structure": {"cell": {"a": 5.728, "c": 7.356}, "sites": [["Rb", "1a", 0, 0, 0], ["Fe", "1b", 0, 0, 0.5], ["Mo", "2d", "1/3", "2/3", 0.2622], ["O", "2d", "1/3", "2/3", 0.0257], ["O", "6i", 0.1618, 0.8382, 0.3387]], "relaxed_in": "optB88-vdW", "starting_structure": "a calculated one from the Materials Project"}, "values": {"lowest_optical_vibration_at_Γ_in_cm⁻¹": -48, "highest_vibration_at_Γ_without_the_longitudinal_shift_in_cm⁻¹": 930}, "notes_on_the_results": {"notes": ["Optical vibrations at Γ in cm⁻¹, each with the element that has the largest share of its kinetic energy: 48i (100% O), 65 (×2, 72% O), 67 (×2, 76% Rb), 118 (100% O), 119 (80% Rb), 142 (×2, 71% O), 143 (×2, 91% O), 149 (76% Mo), 206 (×2, 77% Fe), 251 (58% Fe), 282 (×2, 96% O), 324 (×2, 91% O), 330 (×2, 88% O), 341 (66% O), 347 (×2, 74% O), 351 (95% O), 725 (×2, 78% O), 754 (×2, 79% O), 844 (83% O), 906 (81% O), 923 (97% O), 930 (100% O). In a polar crystal these are the transverse frequencies.", "An imaginary frequency means that in optB88-vdW the crystal would distort along that vibration. Moving the atoms along the vibration at 48i cm⁻¹ would lower the space group to P-3.", "By site, the lowest vibration's kinetic energy is 100% O2.", "With an imaginary vibration, no element's frequency in step with its copies is given, nor the root mean square of all."], "on_the_method": {"caveats": ["An imaginary frequency means that in optB88-vdW the crystal would distort along that vibration."]}}, "run_times": {"this_calculation": ["VASP, optB88-vdW forces in one displaced cell for Γ phonons, 22 runs (24 atoms, 60 k-points, spin-polarised): 11 to 58 min each on 16 vCPUs, summing to 9.1 h."]}}